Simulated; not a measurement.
{"formula": "Zr2ON2", "space_group": "P1", "property": "elastic stiffness", "method": {"name": "r²SCAN, from the stresses under strains of about 1% with the atoms relaxed, at 0 K", "program": "dft", "known_error": "In our tests of r²SCAN on semiconductors and insulators without moments, the bulk modulus was typically 6% from the measured one (167 crystals), and the shear modulus 4%, mostly too high (57)."}, "notes": ["The constants are the independent ones, in Voigt's notation, with x along a and y in the plane of a and b.", "The first three moduli are a polycrystal's, as Hill's means of Reuss's and Voigt's bounds, and they give the sound speeds and the Debye temperature. The hydrostatic bulk modulus is a single crystal's, in the limit of zero pressure. The minimum conductivity is Cahill's estimate of what vibrations alone would carry in the same solid fully disordered, at high temperature, and isn't the crystal's.", "An elastically stable crystal can still have unstable vibrations.", "The remaining notes are on the crystal's structure and ground state.", "The gap in r²SCAN is typically 20 to 30% too narrow, by our tests."], "values": {"bulk_modulus_GPa": 211, "shear_modulus_GPa": 99.5, "young_modulus_GPa": 258, "poisson_ratio": 0.3, "elastically_stable": true, "elastic_constants_GPa": {"C11": 356, "C12": 142, "C13": 146, "C22": 343, "C23": 142, "C33": 345, "C44": 101, "C55": 96.5, "C66": 96.3, "C14": 0.4, "C15": 0.3, "C16": 2.2, "C24": -0.5, "C25": -0.5, "C26": -6.6, "C34": -0.3, "C35": -1.3, "C36": 7.9, "C45": 6.5, "C46": 0.4, "C56": 0.3}, "density_g_per_cm3": 5.76, "hydrostatic_bulk_modulus_GPa": 211, "bulk_modulus_bounds_GPa": [211, 211], "shear_modulus_bounds_GPa": [99.2, 99.7], "universal_anisotropy_index": 0.03, "bulk_over_shear_modulus": 2.13, "young_moduli_along_x_y_z_GPa": [271, 261, 260], "linear_compressibilities_along_x_y_z_per_TPa": [1.51, 1.63, 1.59], "longitudinal_sound_speed_km_per_s": 7.73, "transverse_sound_speed_km_per_s": 4.15, "mean_sound_speed_km_per_s": 4.64, "debye_temperature_K": 587, "minimum_lattice_thermal_conductivity_W_per_m_K": 1.6}, "structure": {"cell": {"a": 8.774, "b": 8.79, "c": 8.79, "alpha": 109.49, "beta": 109.56, "gamma": 109.32}, "sites": [["Zr", "1a", 0, 0, 0], ["Zr", "1a", 0.0025, 0.5022, 0.5137], ["Zr", "1a", 0.0417, 0.324, 0.8], ["Zr", "1a", 0.2159, 0.0271, 0.7511], ["Zr", "1a", 0.2484, 0.782, 0.0385], ["Zr", "1a", 0.258, 0.2833, 0.5302], ["Zr", "1a", 0.2815, 0.5247, 0.3217], ["Zr", "1a", 0.4671, 0.2354, 0.2854], ["Zr", "1a", 0.4917, 0.0663, 0.5678], ["Zr", "1a", 0.5105, 0.5718, 0.0826], ["Zr", "1a", 0.5362, 0.8156, 0.787], ["Zr", "1a", 0.7202, 0.0344, 0.2576], ["Zr", "1a", 0.7394, 0.2707, 0.0391], ["Zr", "1a", 0.7659, 0.7898, 0.5506], ["Zr", "1a", 0.7795, 0.5301, 0.8198], ["Zr", "1a", 0.9617, 0.7491, 0.2928], ["O", "1a", 0.025, 0.5202, 0.2633], ["O", "1a", 0.0266, 0.7916, 0.0854], ["O", "1a", 0.2931, 0.3166, 0.8093], ["O", "1a", 0.4776, 0.7675, 0.9932], ["O", "1a", 0.512, 0.8105, 0.5264], ["O", "1a", 0.5237, 0.5113, 0.3015], ["O", "1a", 0.7878, 0.2691, 0.8032], ["O", "1a", 0.9792, 0.2338, 0.5079], ["N", "1a", 0.0085, 0.5496, 0.7669], ["N", "1a", 0.2084, 0.2526, 0.2672], ["N", "1a", 0.2145, 0.0091, 0.4888], ["N", "1a", 0.2411, 0.5403, 0.0731], ["N", "1a", 0.2613, 0.0147, 0.0034], ["N", "1a", 0.2824, 0.5548, 0.5858], ["N", "1a", 0.4814, 0.0418, 0.8083], ["N", "1a", 0.4887, 0.0023, 0.3095], ["N", "1a", 0.523, 0.3221, 0.574], ["N", "1a", 0.7036, 0.5069, 0.0255], ["N", "1a", 0.7208, 0.2982, 0.2812], ["N", "1a", 0.7411, 0.7366, 0.7665], ["N", "1a", 0.7591, 0.8243, 0.3109], ["N", "1a", 0.7945, 0.0529, 0.0545], ["N", "1a", 0.9764, 0.0554, 0.7761], ["N", "1a", 0.9903, 0.7478, 0.5482]], "relaxed_in": "r²SCAN", "starting_structure": "a calculated one from the Materials Project"}, "ground_state": {"method": "r²SCAN", "program": "dft", "energy_above_hull_meV_per_atom": 0, "magnetic_order": "none"}, "run_times": {"this_property": ["r²SCAN relaxation in a fixed cell for the elastic constants, 13 runs (40 atoms, 48 k-points): from 78 s (3 steps) to 3.5 min (5 steps) on 16 vCPUs (Intel Xeon), summing to 27 min."]}}